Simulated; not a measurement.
{"formula": "Ni4AuIn", "space_group": "F-43m", "property": "plasma frequency and Fermi velocity", "method": {"name": "r²SCAN", "program": "The DFT code and BoltzTraP2 26.3.1", "known_error": "In our tests on 28 metals, its plasma frequencies missed the measured ones by 13% in the median and were mostly too high, most of all in the magnets Fe and FeSn, at 1.7 and 2.6 times the measured."}, "notes": ["BoltzTraP2 interpolated the bands from 104 irreducible k-points. The sums over the Fermi surface are at 300 K, without spin–orbit coupling. The plasma frequency is Drude's, unscreened. All electrons are taken to have one mean free path λ, which isn't calculated. Correlations that make electrons heavier are left out.", "These are the figures of the magnetic order that is given, and can change much with that order."], "caution": "The crystal's structure or ground state is in some doubt; see the notes after the results.", "structure": {"cell": {"a": 6.797}, "sites": [["Ni", "16e", 0.6252, 0.6252, 0.6252], ["Au", "4a", 0, 0, 0], ["In", "4c", 0.25, 0.25, 0.25]], "relaxed_in": "r²SCAN", "starting_structure": "a calculated one from the Alexandria database"}, "values": {"plasma_frequency_eV": 5.24, "rms_fermi_velocity_1e5_m_per_s": 4.21, "resistivity_times_mean_free_path_1e-16_ohm_m2": 8.55, "spin_polarisation_of_current_percent": 32}, "ground_state": {"method": "r²SCAN", "program": "dft", "energy_above_hull_meV_per_atom": 112, "magnetic_order": "ferromagnetic"}, "notes_on_the_results": {"notes": ["The mean plasma frequency is 4.25 eV for the majority spin and 3.06 eV for the minority spin, which add in squares. In these sums the two spins have 0.21 and 0.56 states per eV and atom, with root-mean-square velocities of 6.52 and 2.89 × 10⁵ m/s. With one relaxation time, the current's spin polarisation is 32%, in favour of the majority spin.", "The remaining notes are on the crystal's structure and ground state.", "DFT often gives a metal weak moments that the real one lacks, so this one's may not be real."]}, "run_times": {"this_property": ["r²SCAN single point with band energies, 2 runs (6 atoms, 10×10×10 k-mesh, spin-polarised): 23 s (bands at 45 k-points) and 29 s (bands at 104 k-points) on 4 vCPUs (AMD EPYC).", "r²SCAN single point with band energies (6 atoms, 10×10×10 k-mesh, bands at 320 k-points, spin-polarised): 21 s on 16 vCPUs (AMD EPYC).", "BoltzTraP2, band interpolation and Boltzmann transport, 2 runs (6 atoms, 14 bands): 22 s (45 irreducible k-points) and 29 s (104 irreducible k-points) on 4 vCPUs (Intel Xeon).", "Together these used 12 vCPU-minutes."]}}